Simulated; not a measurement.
{"material": "C2/c Cu₆Sn₅(001) on Pm-3m HoTl(110)", "family": "joints between two conductors", "design": {"substrate": "HoTl", "film": "Cu6Sn5", "fit": 1}, "method": "One abrupt interface between two stoichiometric slabs in vacuum, at 0 K, with the film strained to the substrate. Indices are on the axes of each space group's standard setting. Each crystal was relaxed beforehand in r²SCAN+rVV10 in VASP. The learned potential PET-MAD ranked its faces and endings, and with D3 chose the arrangement, and but for magnetic metals and some other magnets set the film's thinning and inner displacements and each slab's far face, which DFT holds as they are. r²SCAN+rVV10 in our DFT code (PAW, 480 eV, dipole correction) relaxed up to 6 Å on each side of the interface, and the same atoms of each slab alone, for up to three pairs of endings. The values are those of the pair with the highest work of separation less the cost of its two cuts, which is the potential's less what the bare slabs gain in DFT.", "check_against_measurements": {"summary": "The works were compared with published values for 30 pairs. The 6 pairs of solid elements, whose values rest on estimated surface energies, were 0.27 J/m² off (root mean square), but the 24 of a metal on a carbide, nitride or boride, mostly measured as liquid drops and then raised by 28% (the median by which the solid metals' calculated surface energies exceed their liquids' measured surface tensions), were 1.3 J/m² too high on average, and their differences hardly beat predicting none (1.15 against 1.26 J/m²). The work functions of 41 faces, nearly all of elements, were 0.31 eV off, and 0.11 eV too low on average. Works between other compounds, and the distance, are unchecked. About a fifth of the library was added after this comparison: most of its magnets, ordered alloys and semimetals, every crystal of over 24 atoms, and those with Pr, Nd or a noble gas.", "properties": {"work of separation": {"bar": "missed, with an error in a change of 1.18 J/m², against a bar of 0.45 and 1.44 for predicting no change", "least_change_taken_as_resolved": "1.45 J/m²"}, "contact potential": {"bar": "missed, with an error in a change of 0.41 eV, against a bar of 0.30 and 0.82 for predicting no change", "least_change_taken_as_resolved": "0.45 eV"}}}, "known_limit": "Where our DFT code holds a lanthanide's 4f shell in the core, it uses pslibrary's PAW files with an added f projector. That projector was set by agreement with VASP, so a repeat in VASP isn't wholly independent.", "warnings": ["The 4f electrons of Ho are held in the core, as for a trivalent atom, by pslibrary's PAW files with an added f projector that was set by agreement with VASP.", "Nothing tests how far the two crystals would react in time, or whether this interface could be grown. Other faces, endings or oxygen contents can give very different values."], "caution": "Some of these results are doubtful; see the notes after them.", "substrate": {"formula": "HoTl", "space_group": "Pm-3m", "lattice_lengths_A": [3.731, 3.731, 3.731], "face": "(110)", "cells_in_the_ending": 1, "outer_planes_before_relaxing": "HoTl, HoTl at 2.6 Å", "on_the_relaxed_bare_face": "each element's outermost atom lies at a depth of 0.0 Å for Tl and 0.1 Å for Ho", "bare_work_function_eV": 3.83}, "film": {"formula": "Cu6Sn5", "space_group": "C2/c", "lattice_lengths_A": [10.944, 7.237, 9.824], "face": "(001)", "cells_in_the_ending": 1, "outer_planes_before_relaxing": "Cu, Sn at 0.3 Å, Cu at 0.9 Å, CuSn at 1.4 Å", "on_the_relaxed_bare_face": "each element's outermost atom lies at a depth of 0.0 Å for Sn and 0.1 Å for Cu", "note": "The lattice lengths are the unstrained crystal's, and the bare levels the strained film's.", "bare_work_function_eV": 4.47}, "fit": "1 cell of Cu₆Sn₅(001) on 2 of HoTl(110), with [110] along [1-11], in 39.4 Å² and 53 atoms; the film is strained by +3.1% and −3.6% in the plane and +0.3% along its normal", "values": {"work_of_separation_J_per_m2": 2.14, "shortest_distance_across_A": 2.61, "contact_potential_eV": 0.64}, "standard_errors": {}, "definitions": {"work_of_separation_J_per_m2": "The energy to part the interface into two relaxed slabs, with the film still strained.", "shortest_distance_across_A": "The shortest distance between an atom of the substrate and one of the film.", "contact_potential_eV": "The film's work function less the substrate's, on the bare faces that join."}, "search": ["the learned potential PET-MAD, with D3's dispersion, relaxed 30 placings of 3 pairs of endings, and has a work of separation of 2.22 J/m² for this one", "HoTl ends, before relaxing and in one cell of its face, in HoTl, HoTl at 2.6 Å", "Cu₆Sn₅ ends, before relaxing and in one cell of its face, in Cu, Sn at 0.3 Å, Cu at 0.9 Å, CuSn at 1.4 Å", "the potential has no spin, and was given Y in place of Ho"], "other_endings": ["in the same DFT with Cu₆Sn₅ ending in Cu, CuSn at 0.9 Å, Sn at 1.3 Å, Cu at 2.1 Å, which ranks 0.13 J/m² behind: contact potential +0.56 eV and work of separation 2.05 J/m², with a bare work function of 4.40 eV for Cu₆Sn₅ and Cu–Tl nearest across (its joined cell's furthest atom, of Ho, moved 1.14 Å)", "in the same DFT with Cu₆Sn₅ ending in CuSn, Sn at 0.6 Å, Cu at 1.3 Å, Sn at 1.7 Å, which ranks 0.22 J/m² behind: contact potential +0.70 eV and work of separation 1.91 J/m², with a bare work function of 4.53 eV for Cu₆Sn₅ and Cu–Tl nearest across (its joined cell's furthest atom, of Ho, moved 0.80 Å)"], "bonding": "shortest distance across 2.61 Å (Cu–Tl, the film's atom first); contacts within 1.17 times their covalent radii and 0.7 Å of both atoms' shortest: Cu–Tl 10.2 per nm² at 2.61–3.01 Å, Cu–Ho 17.8 per nm² at 2.94–3.55 Å, Sn–Ho 10.2 per nm² at 2.96–3.50 Å", "structure": {"cell_A": [[3.731, 5.276, 0.0], [-3.731, 5.276, 0.0], [0.0, 0.0, 40.32]], "symbols": "Ho Tl Ho Tl Ho Tl Ho Tl Ho Tl Ho Tl Ho Tl Ho Tl Ho Tl Ho Tl Sn Cu Sn Cu Sn Cu Cu Sn Cu Sn Cu Sn Cu Sn Cu Sn Cu Cu Sn Cu Sn Cu Sn Cu Sn Cu Sn Cu Cu Sn Cu Sn Cu", "substrate_atoms": 20, "positions_from_the_learned_potential_A": [[3.72, 5.28, 7.12], [1.86, 2.64, 7.01], [-0.0, 2.64, 9.81], [-1.87, 5.28, 9.81], [0.0, 0.0, 12.48], [1.87, 2.64, 12.48], [0.07, 2.67, 15.16], [-2.04, 5.25, 15.23], [-0.06, 10.18, 18.82], [1.57, 2.46, 18.15], [-0.01, 5.28, 7.12], [1.86, 7.92, 7.01], [-0.0, 7.92, 9.81], [1.86, 5.28, 9.81], [0.0, 5.28, 12.48], [1.87, 7.91, 12.48], [-0.02, 7.84, 15.09], [2.02, 5.23, 15.3], [-0.16, 5.34, 17.68], [1.88, 7.8, 17.54], [1.09, 4.73, 33.31], [-1.26, 3.67, 32.84], [-0.07, 7.78, 32.94], [2.39, 6.64, 32.02], [-2.5, 5.74, 31.92], [2.64, 4.38, 31.1], [1.2, 8.55, 30.67], [0.19, 3.21, 30.68], [-1.1, 7.37, 30.26], [1.18, 6.08, 29.67], [-1.32, 5.09, 29.36], [-0.07, 9.34, 28.56], [-1.33, 2.87, 28.3], [1.16, 1.7, 28.02], [2.38, 5.94, 27.25], [-0.13, 4.94, 26.93], [2.22, 3.64, 26.33], [-0.12, 2.51, 25.87], [0.93, 7.79, 25.87], [-1.52, 6.65, 25.42], [3.65, 5.34, 24.85], [-1.32, 4.4, 24.43], [1.15, 3.29, 23.77], [-1.36, 2.12, 23.57], [-0.06, 6.3, 23.01], [2.43, 5.18, 22.51], [-2.61, 4.0, 22.03], [-1.22, 8.18, 21.5], [0.47, 7.41, 19.83], [0.01, 1.82, 21.25], [-1.45, 5.96, 20.44], [0.98, 4.78, 20.4], [-1.27, 3.58, 19.84]], "relaxed_positions_A": [[3.72, 5.28, 7.12], [1.86, 2.64, 7.01], [-0.0, 2.64, 9.81], [-1.87, 5.28, 9.81], [0.0, 0.0, 12.48], [1.87, 2.64, 12.48], [0.08, 2.41, 15.19], [-1.86, 5.15, 15.08], [-0.02, 10.27, 18.84], [1.72, 2.47, 18.01], [-0.01, 5.28, 7.12], [1.86, 7.92, 7.01], [-0.0, 7.92, 9.81], [1.86, 5.28, 9.81], [0.0, 5.28, 12.48], [1.87, 7.91, 12.48], [-0.04, 7.94, 15.13], [1.83, 5.15, 15.12], [-0.13, 5.26, 17.62], [1.89, 7.77, 17.53], [1.1, 4.77, 33.31], [-1.25, 3.72, 32.84], [-0.06, 7.83, 32.93], [2.4, 6.69, 32.02], [-2.49, 5.79, 31.91], [2.65, 4.42, 31.1], [1.21, 8.59, 30.67], [0.2, 3.25, 30.68], [-1.1, 7.42, 30.26], [1.18, 6.12, 29.66], [-1.32, 5.13, 29.36], [-0.06, 9.39, 28.56], [-1.32, 2.91, 28.3], [1.17, 1.75, 28.02], [2.38, 5.98, 27.25], [-0.13, 4.98, 26.93], [2.23, 3.69, 26.33], [-0.11, 2.55, 25.87], [0.93, 7.84, 25.87], [-1.51, 6.7, 25.41], [3.63, 5.39, 24.83], [-1.31, 4.44, 24.44], [1.16, 3.32, 23.76], [-1.36, 2.17, 23.54], [-0.06, 6.32, 22.99], [2.43, 5.22, 22.49], [-2.59, 4.05, 22.0], [-1.2, 8.22, 21.49], [0.41, 7.49, 19.72], [0.02, 1.87, 21.2], [-1.43, 6.01, 20.4], [1.01, 4.84, 20.32], [-1.28, 3.64, 19.8]], "largest_force_eV_per_A": 0.036}, "notes_on_the_results": {"warnings": ["The joined cell has rearranged, moving an atom of Cu in Cu₆Sn₅ by 1.6 Å, and another search could end elsewhere."]}, "run_times": ["structure search with the learned potential PET-MAD and D3 (53 atoms): 132 s on 16 vCPUs (AMD EPYC).", "r²SCAN+rVV10 relaxation of a slab in our DFT code, 7 runs (20 to 53 atoms): 100 to 1,068 s each on 16 vCPUs (Intel Xeon).", "r²SCAN+rVV10 single point of a slab in our DFT code, 7 runs (20 to 53 atoms): 54 to 330 s each on 16 vCPUs (Intel Xeon)."]}